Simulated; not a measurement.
{"formula": "C2H5N9Te", "space_group": "P2_1/c", "property": "Bader charges", "method": {"name": "r²SCAN+rVV10, with Bader's analysis of the density", "program": "our DFT code", "known_error": "In our tests on over 100 crystals, our DFT code's and VASP's mean charges of an element differed by 0.01 e in the median, and by about 0.3 e at most, in perchlorates, where our DFT code's match a calculation with all the electrons."}, "notes": ["Sites are numbered by element in the order of the structure's list, and are given only where an element's atoms differ by 0.05 e or more.", "A Bader charge is not an oxidation state: in a salt it's usually smaller, and in an alloy it also counts how the atoms share the space.", "Our own script averages the atoms' charges, and gives any maximum of the density on a bond between two like atoms of a non-metal or metalloid to those atoms.", "The values leave out spin–orbit coupling.", "The remaining notes are on the crystal's structure and ground state.", "In a crystal of molecules, the gap in r²SCAN+rVV10 was typically 35 to 45% narrower than by G₀W₀ in our tests."], "structure": {"cell": {"a": 8.373, "b": 7.786, "c": 14.79, "beta": 122.99}, "sites": [["C", "4e", 0.1598, 0.2264, 0.2309], ["C", "4e", 0.2073, 0.1048, 0.7], ["H", "4e", 0.0405, 0.2515, 0.7402], ["H", "4e", 0.1168, 0.1284, 0.1692], ["H", "4e", 0.0915, 0.0552, 0.6226], ["H", "4e", 0.2788, 0.1798, 0.3081], ["H", "4e", 0.252, 0.007, 0.7622], ["N", "4e", 0.0758, 0.6831, 0.5429], ["N", "4e", 0.2376, 0.0531, 0.5068], ["N", "4e", 0.23, 0.7201, 0.6047], ["N", "4e", 0.2905, 0.551, 0.9682], ["N", "4e", 0.2878, 0.0644, 0.948], ["N", "4e", 0.3302, 0.6517, 0.927], ["N", "4e", 0.3388, 0.1042, 0.0332], ["N", "4e", 0.3941, 0.1332, 0.1272], ["N", "4e", 0.3939, 0.7339, 0.167], ["Te", "4e", 0.4407, 0.1109, 0.6786]], "relaxed_in": "r²SCAN+rVV10", "starting_structure": "a measured one from the Crystallography Open Database"}, "values": {"mean_charges_e": {"C": -0.17, "H": 0.06, "N": -0.2, "Te": 1.8}, "charges_of_unlike_sites_e": {"C1": 0.0, "C2": -0.34, "H1": 0.04, "H2": 0.05, "H3": 0.09, "H4": 0.02, "H5": 0.08, "N1": 0.06, "N2": -0.38, "N3": -0.22, "N4": -0.21, "N5": 0.11, "N6": -0.03, "N7": -0.17, "N8": -0.46, "N9": -0.45}, "mean_basin_volumes_Å3": {"C": 10.2, "H": 6.4, "N": 13.8, "Te": 19.4}}, "ground_state": {"method": "r²SCAN+rVV10", "program": "our DFT code", "energy_above_hull_meV_per_atom": 520, "magnetic_order": "none"}, "notes_on_the_results": {"notes": ["The basins leave out 3% of the cell, where the density is under 0.001 electrons per bohr³."]}, "run_times": {"this_property": ["Our DFT code, r²SCAN+rVV10 single point with Bader charges (68 atoms, 48 k-points): 49 s on 16 vCPUs (Intel Xeon)."]}}